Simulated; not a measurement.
{"formula": "AgScZrS4", "space_group": "Imma", "property": "spin–orbit splittings at the band edges", "method": {"name": "r²SCAN with spin–orbit coupling", "program": "dft", "known_error": "In our tests on 11 semiconductors with no atom heavier than tellurium, r²SCAN's split-off energies were typically 5% under the measured ones (in Carrier and Wei, arXiv:cond-mat/0403409), while its gaps are usually too narrow, and its spin splittings have had only one test against measurement (Sakano et al., arXiv:1205.3005)."}, "notes": ["The bands, and so the gap, were made self-consistent with spin–orbit coupling, with no atom moved.", "The crystal has an inversion, which with time reversal keeps every level twofold, so no band's spins are split.", "The remaining notes are on the crystal's structure and ground state.", "r²SCAN puts Cu's and Ag's filled d levels too high, so such a compound's gap is typically 0.6 to 1.1 eV too narrow, and can close."], "structure": {"cell": {"a": 7.589, "b": 7.593, "c": 10.738}, "sites": [["Ag", "4e", 0, 0.25, 0.6203], ["Sc", "4a", 0, 0, 0], ["Zr", "4c", 0.25, 0.25, 0.25], ["S", "8h", 0, 0.019, 0.2426], ["S", "8i", 0.2299, 0.25, 0.0121]], "relaxed_in": "r²SCAN", "starting_structure": "a calculated one from the Alexandria database"}, "values": {"r²SCAN_gap_without_the_coupling_eV": 0.83, "r²SCAN_gap_with_the_coupling_eV": 0.83, "valence_top_at": "Γ", "conduction_bottom_at": "Γ", "valence_spin_splitting_meV": 0, "valence_spin_splitting_coefficient_α_eV_Å": 0, "conduction_spin_splitting_meV": 0, "conduction_spin_splitting_coefficient_α_eV_Å": 0}, "ground_state": {"method": "r²SCAN", "program": "dft", "energy_above_hull_meV_per_atom": 0, "magnetic_order": "none"}, "notes_on_the_results": {"notes": ["Without the coupling, the valence edge at Γ has three levels within 106 meV. With it, the second pair of levels there lies 48 meV lower than the first, and the third 106 meV lower. The closest fit to one threefold level has a split-off energy of under 1 meV. That doesn't count as a value, since unrelated levels can fit so small an energy by chance.", "Without the coupling, the conduction edge at Γ has three levels within 166 meV. With it, the second pair of levels there lies 148 meV higher than the first, and the third 174 meV higher. The closest fit to one threefold level has a split-off energy of 33 meV. That doesn't count as a value, since unrelated levels can fit so small an energy by chance."]}, "run_times": {"this_property": ["r²SCAN+SOC single point with band energies (14 atoms, 48 k-points, with a search for the band edges over many further k-points): 25 s on 16 vCPUs (AMD EPYC)."]}}